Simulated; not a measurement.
{"formula": "Y4PtTeS2", "space_group": "P2/m", "property": "relaxed structure and formation energy", "method": {"name": "r²SCAN", "program": "dft", "known_error": "On compounds other than oxides and halides in our tests, it missed measured formation enthalpies by 0.06 eV per atom and volumes by 1.6% on average. Its competing phases and elements may have used any of our builds. Put on one zero, their energies agreed within 0.13 meV per atom in nine of ten, but about one magnetic run in fifty ended in another state."}, "notes": ["A learned potential took the relaxation's first steps, and DFT finished it. No distortion of lower symmetry was looked for, except any that an order of spins or orbitals brings, so the crystal may be unstable against one.", "The values with spin–orbit coupling rest on a further run, with no atom moved. All the others leave it out.", "The hull is built from a list of measured and predicted phases of these elements, in the same method. Most of those were relaxed by a learned potential and then loosely by DFT, which in a few left the potential's cell as it was.", "In our tests the cohesive energies of 22 transition metals missed by 0.4 eV per atom on average, and a compound carries its elements' errors in proportion.", "The states at the Fermi level are averaged over about 0.1 eV.", "A label such as Y1 counts that element's sites, in the structure's order.", "The formation energy is relative to hcp Y (ferromagnetic in r²SCAN, unlike the real metal; the moments lower that metal by about 40 meV per Y atom), fcc Pt, trigonal Te and orthorhombic S₈.", "Our list of phases has no other structure of this formula, so none was compared."], "structure": {"cell": {"a": 7.127, "b": 4.001, "c": 7.156, "beta": 108.73}, "sites": [["Y", "2m", 0.2243, 0, 0.7267], ["Y", "2n", 0.231, 0.5, 0.251], ["Pt", "1a", 0, 0, 0], ["Te", "1e", 0.5, 0.5, 0], ["S", "1f", 0, 0.5, 0.5], ["S", "1g", 0.5, 0, 0.5]], "relaxed_in": "r²SCAN", "before_relaxation": {"source": "a calculated one from the Alexandria database", "space_group": "P2/m", "cell": {"a": 7.1, "b": 3.996, "c": 7.207, "beta": 108.48}, "sites": [["Y", "2m", 0.2256, 0, 0.7238], ["Y", "2n", 0.2348, 0.5, 0.2562], ["Pt", "1a", 0, 0, 0], ["Te", "1e", 0.5, 0.5, 0], ["S", "1f", 0, 0.5, 0.5], ["S", "1g", 0.5, 0, 0.5]]}}, "values": {"formation_energy_eV_per_atom": -1.793, "energy_above_hull_meV_per_atom": 83, "cohesive_energy_eV_per_atom": 5.59, "band_gap_eV": 0.0, "states_at_fermi_level_per_eV_per_atom": 0.61, "unenhanced_sommerfeld_coefficient_mJ_per_K2_per_mol_of_atoms": 1.44, "density_g_per_cm3": 6.38, "volume_Å3_per_atom": 24.15, "magnetic_order": "none", "formation_energy_with_spin_orbit_eV_per_atom": -1.787, "band_gap_with_spin_orbit_eV": 0.0, "states_at_fermi_level_with_spin_orbit_per_eV_per_atom": 0.62, "dimensions_of_bonding": 3, "is_polar": false, "nearest_neighbours_Å": {"Y–S": 2.74, "Y–Pt": 2.84, "Y–Te": 3.02}, "neighbours": {"Y1": "3 S (2 at 2.74 and 1 at 2.92 Å), 1 Pt at 2.90 Å and 2 Te at 3.04 Å", "Y2": "3 S (1 at 2.79 and 2 at 2.94 Å), 2 Pt at 2.84 Å and 1 Te at 3.02 Å [YS₃Te, with angles of 86, 87, 91 and 177°]", "Pt": "6 Y (4 at 2.84 and 2 at 2.90 Å) [octahedron, angles 85 to 95°]", "Te": "6 Y (2 at 3.02 and 4 at 3.04 Å)", "S1": "6 Y (4 at 2.74 and 2 at 2.79 Å)", "S2": "6 Y (2 at 2.92 and 4 at 2.94 Å)"}, "shortest_distances_of_other_pairs_Å": {"Y–Y": 3.75}, "lowest_mixture_of_other_formulas": [{"formula": "Y2TeS", "space_group": "P6_3/mmc", "share_of_atoms": 0.5, "formation_energy_eV_per_atom": -1.946, "structure_is_by_analogy": true}, {"formula": "YPt", "space_group": "Pnma", "share_of_atoms": 0.25, "formation_energy_eV_per_atom": -1.351, "structure_is_from": "the Materials Project"}, {"formula": "YS", "space_group": "Fm-3m", "share_of_atoms": 0.25, "formation_energy_eV_per_atom": -2.264, "structure_is_from": "the Materials Project"}], "energy_above_that_mixture_meV_per_atom": 83}, "notes_on_the_results": {"notes": ["Through its 2 Te and 3 S, Y1 shares edges with 8 Y, and corners with 9 Y (Y–S/Te–Y 88 to 180°). Through its 1 Te and 3 S, Y2 shares edges with 5 Y, and corners with 10 Y (Y–S/Te–Y 86 to 180°). That count leaves out Pt.", "No lower state came from starting with parallel or opposed spins."]}, "run_times": {"relaxation_and_ground_state": ["The learned potential PET-MAD, first guess at the structure, which DFT may not use (8 atoms): 9 s on 4 vCPUs (AMD EPYC).", "r²SCAN single point, 10 runs (8 atoms): from 11 s (168 k-points, light settings) to 29 s (168 k-points, spin-polarised, light settings) on 4 vCPUs (AMD EPYC), summing to 3.5 min.", "r²SCAN single point, 3 runs: from 10 s (8 atoms, 420 k-points) to 26 s (16 atoms, 105 k-points, spin-polarised, light settings) on 16 vCPUs, summing to 53 s.", "r²SCAN relaxation (8 atoms, 224 k-points, 5 steps): 11 s on 16 vCPUs (AMD EPYC).", "r²SCAN single point with band energies (8 atoms, 240 k-points, bands at 324 k-points): 12 s on 16 vCPUs (AMD EPYC).", "r²SCAN single point with density of states (8 atoms, 96 k-points, 768-point k-mesh for the density of states): 8 s on 16 vCPUs (Intel Xeon).", "r²SCAN+SOC single point with density of states (8 atoms, 96 k-points, 768-point k-mesh for the density of states): 26 s on 16 vCPUs (AMD EPYC).", "Together these used 44 vCPU-minutes."]}}